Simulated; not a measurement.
{"formula": "Ag3SbF12", "space_group": "P-1", "property": "band gap and magnetic moments under pressure", "method": {"name": "r²SCAN, from cells of slightly less and more volume with the shape and atoms relaxed, at 0 K", "program": "dft", "known_error": "In our tests of r²SCAN on nine mostly stiff crystals without moments, the gap's dE/d ln V was on average 1.0 eV from the measured one and its dE/dP 7 meV per GPa, though a soft crystal's error per GPa can be many times that, and those tests say nothing of a magnet's slopes."}, "notes": ["The slopes leave out spin–orbit coupling, which can change them.", "The remaining notes are on the crystal's structure and ground state.", "r²SCAN can choose the wrong magnetic order, or give one to a crystal that really has none."], "caution": "The crystal's structure or ground state is in some doubt; see the notes after the results.", "values": {"gap_slope_with_pressure_meV_per_GPa": 62.3, "gap_slope_with_log_volume_eV": -1.23, "least_direct_gap_slope_with_log_volume_eV": -1.06, "log_moment_slope_with_log_volume": -0.77, "hydrostatic_bulk_modulus_GPa": 19.7}, "structure": {"cell": {"a": 5.321, "b": 5.751, "c": 7.857, "alpha": 80.23, "beta": 84.71, "gamma": 87.17}, "sites": [["Ag", "1a", 0, 0, 0], ["Ag", "1b", 0, 0, 0.5], ["Ag", "1e", 0.5, 0.5, 0], ["Sb", "1h", 0.5, 0.5, 0.5], ["F", "2i", 0.1045, 0.0048, 0.7432], ["F", "2i", 0.186, 0.6654, 0.0718], ["F", "2i", 0.2332, 0.3583, 0.414], ["F", "2i", 0.336, 0.2019, 0.0571], ["F", "2i", 0.2991, 0.5129, 0.708], ["F", "2i", 0.3686, 0.8062, 0.4087]], "relaxed_in": "r²SCAN", "starting_structure": "a guess, made by putting other elements into another crystal's structure, and relaxing or resizing it with learned potentials"}, "ground_state": {"method": "r²SCAN", "program": "dft", "energy_above_hull_meV_per_atom": 2, "band_gap_eV": 0.22, "band_gap_with_spin_orbit_eV": 0.21, "magnetic_order": "ferrimagnetic"}, "notes_on_the_results": {"notes": ["With 1% less and more volume (steps of 0.01 in ln V), and the shape and atoms relaxed, in the same magnetic order, the pressure changes by +0.21 and −0.18 GPa, which is a bulk modulus of 19.7 GPa. Each 1% of volume changes a by 0.49%, b by 0.11% and c by 0.26%, and the angles too.", "The r²SCAN gap changes by +14 meV when squeezed and by −11 meV when stretched, so dE/d ln V is −1.23 eV and dE/dP is 62.3 meV per GPa.", "The least direct gap changes by +11 meV when squeezed and by −10 meV when stretched, so its dE/d ln V is −1.06 eV and its dE/dP is 53.8 meV per GPa.", "The integral of the spin density's size, which is 0.09 μB per atom, changes by +0.75% when squeezed and by −0.79% when stretched, so d ln m/d ln V is −0.77.", "The remaining notes are on the crystal's structure and ground state.", "Its opposed Ag moments are equal, as in an antiferromagnet, and it counts as ferrimagnetic only because no symmetry relates their sites.", "Without a U, the gap in r²SCAN of a compound with moments on an open d shell can be several times too narrow."]}, "run_times": {"this_property": ["r²SCAN relaxation in a fixed cell, 11 runs (16 atoms, 168 k-points, spin-polarised): from 32 s (2 steps) to 91 s (6 steps) on 16 vCPUs (AMD EPYC), summing to 11 min.", "r²SCAN single point with band energies, 3 runs (16 atoms, 168 k-points, spin-polarised): from 35 s (bands at 278 k-points) to 58 s (bands at 308 k-points) on 16 vCPUs (AMD EPYC), summing to 2.3 min.", "Together these used 3.5 vCPU-hours."]}}